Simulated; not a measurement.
{"formula": "NpSe3", "space_group": "P2_1/m", "property": "electric field gradients and quadrupole couplings", "method": {"name": "r²SCAN+rVV10", "program": "dft", "known_error": "In our tests on 74 crystals, none a known magnet or with a U, 83 quadrupole couplings lay typically 10% from the measured ones, but small ones can be far off, and in four salts with nearly degenerate d orbitals Fe's Mössbauer splittings were mostly 1.6 to 3 times too large."}, "notes": ["The gradients are for atoms at rest. Vzz is the tensor's principal value of largest size. A site's number counts its element's sites in the structure's order.", "Spin–orbit coupling is left out, which can move the gradients at and beside Np. In our tests it moved some heavy elements' by next to nothing, and Bi's in Bi₂Se₃ by over half.", "The gradients are those of the magnetic state, whose order, uneven filling of the orbitals or slight distortion can give a site a gradient or an asymmetry that the structure's symmetry forbids. Where it makes a site's atoms differ, the largest is given.", "The remaining notes are on the crystal's structure and ground state.", "A partly filled 5f shell has several states in r²SCAN, and a calculation can end in one that is up to 0.1 eV per atom above the lowest, with another gap and another ranking of the magnetic orders.", "The ground state's moments on neptunium are the spins alone, without the orbital moments that spin–orbit coupling brings. The real moments on neptunium, and their order, may be quite different, or they may vanish.", "r²SCAN puts the filled 5f levels of neptunium too high and the empty ones too low, which can close a gap.", "r²SCAN+rVV10 can give a metal moments that are too large, or that the real one lacks, and can choose the wrong order."], "caution": "Some of these results are doubtful; see the notes after them.", "values": {"sites": {"Np": {"Vzz_1e21_V_per_m2": null}, "Se1": {"Vzz_1e21_V_per_m2": 50.3, "asymmetry": 0.03, "Vzz_axis": "towards a neighbouring Se"}, "Se2": {"Vzz_1e21_V_per_m2": 50.4, "asymmetry": 0.04, "Vzz_axis": "towards a neighbouring Se"}, "Se3": {"Vzz_1e21_V_per_m2": -3.04, "asymmetry": 0.94, "Vzz_axis": "along b"}}}, "structure": {"cell": {"a": 5.638, "b": 4.106, "c": 9.44, "beta": 97.5}, "sites": [["Np", "2e", 0.2172, 0.25, 0.3465], ["Se", "2e", 0.0367, 0.25, 0.8285], ["Se", "2e", 0.6248, 0.25, 0.8401], ["Se", "2e", 0.7352, 0.25, 0.4367]], "relaxed_in": "r²SCAN+rVV10", "starting_structure": "a calculated one from the Materials Project"}, "ground_state": {"method": "r²SCAN+rVV10", "program": "dft", "energy_above_hull_meV_per_atom": 14, "magnetic_order": "antiferromagnetic", "kind_of_order_is_decided_in_this_method": false}, "notes_on_the_results": {"notes": ["In 10²¹ V/m², Vzz comes out as −11.0 (asymmetry 0.70) at Np. That isn't given as a value, since the f shell may be partly filled, and this calculation can't be relied on for which of its orbitals are filled.", "By Löwdin's projections, Se1's p orbital along the axis of Vzz holds 1.03 electrons, and the two across it 1.58 each on average; Se2's p orbital along the axis of Vzz holds 1.03 electrons, and the two across it 1.58 each on average; Se3's p orbital along the axis of Vzz holds 1.51 electrons, and the two across it 1.48 each on average. These counts move charge from anions to cations, so they compare only between sites with like neighbours, and to about 0.03 electron. In our tests such counts followed large changes of a gradient, but not always those of about 10%.", "Where the asymmetry is near 1, Vzz's sign and axis say little.", "The remaining notes are on the crystal's structure and ground state.", "The magnetic order is undecided, since the lowest states are too close to rank with confidence.", "The ground state's bands, in r²SCAN+rVV10, touch or overlap only slightly, and that functional can close a real gap.", "Spin–orbit coupling takes the ground state's density of states at the Fermi level from 0.10 to 0.00 per eV per atom."]}, "run_times": {"this_property": ["r²SCAN+rVV10 single point with electric field gradients, 2 runs (16 atoms, spin-polarised): 98 s (224 k-points) and 2.4 min (468 k-points) on 16 vCPUs (AMD EPYC).", "r²SCAN+rVV10 single point (16 atoms, 224 k-points, spin-polarised): 1.9 min on 16 vCPUs (AMD EPYC).", "Together these used 94 vCPU-minutes."]}}